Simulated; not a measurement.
{"formula": "CaZnP14", "space_group": "Pnma", "property": "refractive index and optical absorption", "method": {"name": "r²SCAN by independent particles, moved to HSE06's gap, without excitons, local fields, phonons or spin–orbit coupling", "program": "dft", "known_error": "In our tests on 54 crystals with direct gaps over 1.2 eV, it missed the refractive index measured below the gap by 3% on average, while Abbe numbers were about a quarter too high, and absorption near the edge was often only half the measured."}, "notes": ["The onsets share the error of HSE06's gap. In our tests on 150 semiconductors to which it gave 1 to 4 eV, HSE06 missed the measured gap by 0.3 eV on average, and was up to about 1 eV too narrow in ionic ones.", "The remaining notes are on the crystal's structure and ground state.", "The gap in r²SCAN is typically 20 to 30% too narrow, by our tests."], "caution": "Some of these results are doubtful; see the notes after them.", "values": {"refractive_index_at_long_wavelengths": 3.08, "electronic_permittivity": 9.51, "refractive_index_at_589_nm": 3.56, "refractive_index_at_589_nm_by_polarisation": {"along a": 3.42, "along b": 3.58, "along c": 3.66}, "birefringence_at_long_wavelengths": 0.158, "birefringence_at_589_nm": 0.246, "abbe_number": null, "onset_of_direct_absorption_at_1_per_μm_eV": 2.15, "onset_above_band_gap_eV": 0.25, "onset_of_direct_absorption_at_10_per_μm_eV": 2.59, "direct_absorption_at_589_nm_per_μm": 0.67, "efficiency_of_an_ideal_solar_cell_0.5_μm_thick_by_direct_absorption_percent": 17.4}, "structure": {"cell": {"a": 12.753, "b": 9.818, "c": 10.457}, "sites": [["Ca", "4c", 0.1836, 0.25, 0.0527], ["Zn", "4c", 0.3204, 0.25, 0.4922], ["P", "4c", 0.0533, 0.25, 0.7227], ["P", "4c", 0.1813, 0.25, 0.3392], ["P", "4c", 0.4095, 0.25, 0.9003], ["P", "4c", 0.4726, 0.25, 0.3521], ["P", "8d", 0.0223, 0.0788, 0.8534], ["P", "8d", 0.062, 0.5847, 0.7161], ["P", "8d", 0.0835, 0.0825, 0.4135], ["P", "8d", 0.1478, 0.5533, 0.1236], ["P", "8d", 0.1833, 0.5786, 0.3276]], "relaxed_in": "r²SCAN", "starting_structure": "a guess, made by putting other elements into another crystal's structure, and relaxing or resizing it with learned potentials"}, "ground_state": {"method": "r²SCAN", "program": "dft", "energy_above_hull_meV_per_atom": 0, "magnetic_order": "none"}, "notes_on_the_results": {"notes": ["Every transition is moved up by 0.49 eV, which makes the least direct gap 2.00 eV, as in HSE06. The band gap in HSE06 is 1.90 eV, and without phonons nothing is absorbed between the two. The calculated cell is nearly 3 copies of a smaller one, whose bands it folds together, so the least direct gap here may be an indirect gap of that smaller cell.", "The transition across r²SCAN's least direct gap, at Γ in this cell's folded zone, is forbidden or nearly so: its Kane energy 2|p|²/m is under 0.01 eV. The first transition at that point whose mean Kane energy is 1 eV or more lies 1.32 eV higher.", "Some polarisation reaches 1 per μm at 2.09 eV, and at 2.21 eV all of them do, a spread of 0.12 eV. By axis, it is first reached at 2.17 eV along a, 2.21 eV along b and 2.09 eV along c.", "Up to 9 eV, the mean ε₂, smoothed by 0.1 eV, has a peak of 18 at 5.6 eV.", "Light of 589 nm lies above the direct gap, so the index there is the real part of a complex one, which we haven't tested and which can change fast with the wavelength. The mean index rises by 0.4385 from 656 to 486 nm, for an Abbe number of 5.8, which doesn't count, since the crystal absorbs at or near those wavelengths.", "Sunlight (AM1.5G) offers 16.9 mA/cm² above the band gap of 1.90 eV, of which a film 500 nm thick on a mirror, with no reflection at its front, absorbs 11.9 by direct transitions. With only the radiative loss of a perfect absorber with that gap, a film's efficiency would be 17.4%."]}, "run_times": {"this_property": ["HSE06 single point with band energies (64 atoms, 4 k-points, bands at 8 k-points): 56 s on 32 vCPUs (AMD EPYC).", "r²SCAN single point with independent-particle optics (64 atoms, 3×3×3 k-mesh, 452 bands, k·p interpolation between the k-points): 93 s on 16 vCPUs (AMD EPYC).", "r²SCAN single point with independent-particle optics (64 atoms, 3×3×3 k-mesh, 1 k-point for the optics, 122 empty bands): 45 s on 16 vCPUs (AMD EPYC).", "Together these used 67 vCPU-minutes."]}}